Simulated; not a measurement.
{"material": "I4/mcm Mo₅Si₃(101) on P6₃/mmc C(0001)", "family": "joints between two conductors", "design": {"substrate": "C P6_3/mmc", "film": "Mo5Si3", "fit": 1}, "method": "One abrupt interface between two stoichiometric slabs in vacuum, at 0 K, with the film strained to the substrate. Indices are on the axes of each space group's standard setting. Each crystal was relaxed beforehand in r²SCAN+rVV10 in VASP. The learned potential PET-MAD ranked its faces and endings, and with D3 chose the arrangement, and but for magnetic metals and some other magnets set the film's thinning and inner displacements and each slab's far face, which DFT holds as they are. r²SCAN+rVV10 in our DFT code (PAW, 480 eV, dipole correction) relaxed up to 6 Å on each side of the interface, and the same atoms of each slab alone, for up to three pairs of endings. The values are those of the pair with the highest work of separation less the cost of its two cuts, which is the potential's less what the bare slabs gain in DFT.", "check_against_measurements": {"summary": "The works were compared with published values for 30 pairs. The 6 pairs of solid elements, whose values rest on estimated surface energies, were 0.27 J/m² off (root mean square), but the 24 of a metal on a carbide, nitride or boride, mostly measured as liquid drops and then raised by 28% (the median by which the solid metals' calculated surface energies exceed their liquids' measured surface tensions), were 1.3 J/m² too high on average, and their differences hardly beat predicting none (1.15 against 1.26 J/m²). The work functions of 41 faces, nearly all of elements, were 0.31 eV off, and 0.11 eV too low on average. Works between other compounds, and the distance, are unchecked. About a fifth of the library was added after this comparison: most of its magnets, ordered alloys and semimetals, every crystal of over 24 atoms, and those with Pr, Nd or a noble gas.", "properties": {"work of separation": {"bar": "missed, with an error in a change of 1.18 J/m², against a bar of 0.45 and 1.44 for predicting no change", "least_change_taken_as_resolved": "1.45 J/m²"}, "contact potential": {"bar": "missed, with an error in a change of 0.41 eV, against a bar of 0.30 and 0.82 for predicting no change", "least_change_taken_as_resolved": "0.45 eV"}}}, "warnings": ["Nothing tests how far the two crystals would react in time, or whether this interface could be grown. Other faces, endings or oxygen contents can give very different values."], "caution": "Some of these results are doubtful; see the notes after them.", "substrate": {"formula": "C", "space_group": "P6_3/mmc", "lattice_lengths_A": [2.456, 2.456, 6.64], "face": "(0001)", "cells_in_the_ending": 1, "outer_planes_before_relaxing": "C₂, C₂ at 3.3 Å", "bare_work_function_eV": 4.3}, "film": {"formula": "Mo5Si3", "space_group": "I4/mcm", "lattice_lengths_A": [9.634, 9.634, 4.892], "face": "(101)", "cells_in_the_ending": 1, "outer_planes_before_relaxing": "Mo, Mo at 0.7 Å, MoSi at 1.2 Å, Mo₂Si at 1.5 Å", "on_the_relaxed_bare_face": "each element's outermost atom lies at a depth of 0.0 Å for Mo and 0.6 Å for Si", "note": "The lattice lengths are the unstrained crystal's, and the bare levels the strained film's.", "bare_work_function_eV": 4.29}, "fit": "2 cells of Mo₅Si₃(101) on 21 of C(0001), with [11-1] along [11-20], in 109.7 Å² and 264 atoms; the film is strained by +4.5% and +0.9% in the plane and −1.7% along its normal", "values": {"work_of_separation_J_per_m2": 0.82, "shortest_distance_across_A": 2.28, "contact_potential_eV": -0.02}, "standard_errors": {"work_of_separation_J_per_m2": 0.1, "contact_potential_eV": 0.18, "shortest_distance_across_A": 0.02}, "definitions": {"work_of_separation_J_per_m2": "The energy to part the interface into two relaxed slabs, with the film still strained.", "shortest_distance_across_A": "The shortest distance between an atom of the substrate and one of the film.", "contact_potential_eV": "The film's work function less the substrate's, on the bare faces that join.", "standard_errors": "Rough allowances for tied endings, a field in a slab, charge in r²SCAN's bands or a semimetal's gap on the k-mesh. They aren't statistical, and leave out the method's own error."}, "search": ["the learned potential PET-MAD, with D3's dispersion, relaxed 48 placings of 3 pairs of endings, and has a work of separation of 0.56 J/m² for this one", "C ends, before relaxing and in one cell of its face, in C₂, C₂ at 3.3 Å", "Mo₅Si₃ ends, before relaxing and in one cell of its face, in Mo, Mo at 0.7 Å, MoSi at 1.2 Å, Mo₂Si at 1.5 Å"], "other_endings": ["in the same DFT with Mo₅Si₃ ending in Mo, MoSi at 0.5 Å, Mo₂Si at 0.8 Å, Si at 1.1 Å, which ranks 0.08 J/m² behind: contact potential +0.14 eV and work of separation 0.63 J/m², with a bare work function of 4.44 eV for Mo₅Si₃ and Mo–C nearest across (its joined cell's furthest atom, of Mo, moved 0.68 Å)", "in the same DFT with Mo₅Si₃ ending in MoSi, Mo₂Si at 0.4 Å, Si at 0.7 Å, Mo at 1.1 Å, which ranks 0.39 J/m² behind: contact potential +0.08 eV and work of separation 0.45 J/m², with a bare work function of 4.39 eV for Mo₅Si₃ and Mo–C nearest across (its joined cell's furthest atom, of Si, moved 0.38 Å)", "another pair of endings ties with the first, in this ranking or in the potential's alone, so its values could have come first"], "bonding": "shortest distance across 2.28 Å (Mo–C, the film's atom first); contacts within 1.17 times their covalent radii and 0.7 Å of both atoms' shortest: Mo–C 19.1 per nm² at 2.28–2.60 Å", "structure": {"cell_A": [[-7.368, 0.0, 0.0], [-1.228, -14.889, 0.0], [0.0, 0.0, 38.4]], "symbols": "C C C C C C C C C C C C C C C C C C C C C C C C C C C C C C C C C C C C C C C C C C C C C C C C C C C C C C C C C C C C C C C C C C C C C C C C C C C C C C C C C C C C C C C C C C C C C C C C C C C C C C C C C C C C C C C C C C C C C C C C C C C C C C C C C C C C C C C C C C C C C C C C C C C C C C C C C C C C C C C C C C C C C C C C Si Mo Mo Si Mo Si Mo Mo Si Mo Mo Si Mo Si Mo Mo Si Mo Mo Si Mo Si Mo Mo Si Mo Mo Si Mo Si Mo Mo Si Mo Mo Si Mo Si Mo Mo Si Mo Mo Si Mo Si Mo Mo Si Mo Mo Si Mo Si Mo Mo Si Mo Mo Si Mo Si Mo Mo Si Mo Mo Si Mo Si Mo Mo Si Mo Mo Si Mo Si Mo Mo Si Mo Mo Si Mo Si Mo Mo Si Mo Mo Si Mo Si Mo Mo", "substrate_atoms": 168, "positions_from_the_learned_potential_A": [[-7.39, -12.77, 7.08], [-7.39, -11.35, 7.08], [-7.37, -12.76, 10.58], [-6.15, -12.06, 10.58], [-7.37, -12.76, 14.05], [-7.36, -11.34, 14.02], [-7.36, -12.78, 17.45], [-6.15, -12.07, 17.31], [-4.93, -12.77, 7.08], [-4.93, -11.35, 7.08], [-4.92, -12.76, 10.58], [-3.69, -12.06, 10.58], [-4.91, -12.76, 14.04], [-4.91, -11.34, 14.01], [-4.92, -12.78, 17.27], [-3.69, -12.06, 17.29], [-6.16, -10.64, 7.08], [-6.16, -9.22, 7.08], [-6.15, -10.64, 10.58], [-4.92, -9.93, 10.58], [-6.13, -10.63, 14.01], [-6.14, -9.21, 14.0], [-6.14, -10.66, 17.33], [-4.91, -9.95, 17.27], [-7.39, -8.51, 7.08], [-7.39, -7.09, 7.08], [-7.37, -8.51, 10.58], [-6.15, -7.8, 10.58], [-7.37, -8.51, 14.02], [-7.37, -7.08, 14.04], [-7.35, -8.53, 17.42], [-6.13, -7.83, 17.36], [-2.48, -12.77, 7.08], [-2.48, -11.35, 7.08], [-2.46, -12.76, 10.58], [-1.23, -12.06, 10.58], [-2.45, -12.77, 14.05], [-2.45, -11.35, 14.03], [-2.46, -12.78, 17.43], [-1.22, -12.07, 17.48], [-3.7, -10.64, 7.08], [-3.7, -9.22, 7.08], [-3.69, -10.64, 10.58], [-2.46, -9.93, 10.58], [-3.67, -10.64, 14.0], [-3.67, -9.22, 14.0], [-3.69, -10.65, 17.28], [-2.47, -9.94, 17.33], [-4.93, -8.51, 7.08], [-4.93, -7.09, 7.08], [-4.92, -8.51, 10.58], [-3.69, -7.8, 10.58], [-4.9, -8.51, 14.0], [-4.91, -7.09, 14.03], [-4.9, -8.54, 17.28], [-3.67, -7.84, 17.23], [-6.16, -6.39, 7.08], [-6.16, -4.97, 7.08], [-6.15, -6.38, 10.58], [-4.92, -5.67, 10.58], [-6.14, -6.38, 14.05], [-6.14, -4.97, 14.08], [-6.15, -6.42, 17.42], [-4.91, -5.71, 17.39], [-7.39, -4.26, 7.08], [-7.39, -2.84, 7.08], [-7.37, -4.26, 10.58], [-6.15, -3.55, 10.58], [-7.36, -4.25, 14.1], [-7.37, -2.84, 14.12], [-7.36, -4.28, 17.57], [-6.14, -3.56, 17.57], [-1.25, -10.64, 7.08], [-1.25, -9.22, 7.08], [-1.23, -10.64, 10.58], [-7.37, -9.93, 10.58], [-1.22, -10.64, 14.02], [-1.22, -9.22, 14.01], [-1.23, -10.66, 17.46], [-7.36, -9.95, 17.46], [-2.48, -8.51, 7.08], [-2.48, -7.09, 7.08], [-2.46, -8.51, 10.58], [-1.23, -7.8, 10.58], [-2.45, -8.51, 14.0], [-2.45, -7.09, 14.03], [-2.45, -8.53, 17.3], [-1.22, -7.82, 17.39], [-3.7, -6.39, 7.08], [-3.7, -4.97, 7.08], [-3.69, -6.38, 10.58], [-2.46, -5.67, 10.58], [-3.68, -6.38, 14.04], [-3.69, -4.97, 14.07], [-3.68, -6.42, 17.26], [-2.45, -5.7, 17.34], [-4.93, -4.26, 7.08], [-4.93, -2.84, 7.08], [-4.92, -4.26, 10.58], [-3.69, -3.55, 10.58], [-4.91, -4.25, 14.09], [-4.92, -2.84, 14.11], [-4.9, -4.28, 17.47], [-3.68, -3.56, 17.46], [-6.16, -2.13, 7.08], [-6.16, -0.71, 7.08], [-6.15, -2.13, 10.58], [-4.92, -1.42, 10.58], [-6.14, -2.13, 14.12], [-6.14, -0.71, 14.1], [-6.13, -2.15, 17.6], [-4.91, -1.43, 17.52], [-1.25, -6.39, 7.08], [-1.25, -4.97, 7.08], [-1.23, -6.38, 10.58], [-7.37, -5.67, 10.58], [-1.23, -6.37, 14.05], [-1.22, -4.95, 14.08], [-1.21, -6.41, 17.4], [-7.36, -5.71, 17.47], [-2.48, -4.26, 7.08], [-2.48, -2.84, 7.08], [-2.46, -4.26, 10.58], [-1.23, -3.55, 10.58], [-2.46, -4.25, 14.09], [-2.46, -2.83, 14.11], [-2.46, -4.29, 17.47], [-1.22, -3.57, 17.58], [-3.7, -2.13, 7.08], [-3.7, -0.71, 7.08], [-3.69, -2.13, 10.58], [-2.46, -1.42, 10.58], [-3.69, -2.13, 14.11], [-3.69, -0.71, 14.1], [-3.68, -2.13, 17.48], [-2.46, -1.45, 17.51], [-4.93, -0.0, 7.08], [-6.16, -13.48, 7.08], [-4.92, -0.0, 10.58], [-4.92, -14.18, 10.58], [-4.91, -0.01, 14.09], [-6.14, -13.47, 14.06], [-4.92, -0.02, 17.48], [-4.92, -14.2, 17.37], [-1.25, -2.13, 7.08], [-1.25, -0.71, 7.08], [-1.23, -2.13, 10.58], [-7.37, -1.42, 10.58], [-1.23, -2.13, 14.12], [-1.23, -0.71, 14.11], [-1.23, -2.15, 17.6], [-7.36, -1.44, 17.7], [-2.48, -0.0, 7.08], [-3.7, -13.48, 7.08], [-2.46, -0.0, 10.58], [-2.46, -14.18, 10.58], [-3.69, -14.89, 14.09], [-3.69, -13.47, 14.06], [-2.46, -0.03, 17.46], [-2.46, -14.2, 17.56], [-0.02, -0.0, 7.08], [-1.25, -13.48, 7.08], [-0.01, -0.0, 10.58], [-7.37, -14.18, 10.58], [-0.0, -0.0, 14.1], [-1.22, -13.47, 14.07], [-7.36, -0.01, 17.69], [-7.37, -14.2, 17.56], [-2.24, -3.87, 31.32], [-8.12, -12.85, 31.03], [-4.74, -3.85, 31.13], [-0.87, -0.17, 31.23], [-3.14, -1.46, 30.83], [-5.8, -14.02, 30.83], [-0.3, -2.61, 30.31], [-3.54, -13.33, 29.84], [-5.34, -2.01, 29.43], [-7.9, -14.63, 29.14], [-6.21, -12.07, 29.07], [-1.63, -0.85, 29.01], [-2.99, -3.18, 28.85], [-1.55, -12.2, 28.69], [-4.08, -0.08, 28.32], [-7.45, -2.53, 27.66], [-4.46, -12.73, 27.24], [-2.39, -14.26, 27.0], [-7.08, -12.84, 26.9], [-2.47, -1.65, 26.88], [-4.85, -2.8, 26.81], [-6.23, -0.58, 26.55], [-1.84, -4.17, 26.16], [-5.16, -14.82, 25.51], [-6.91, -3.53, 25.12], [-0.92, -1.3, 24.86], [-7.91, -13.6, 24.76], [-3.3, -2.43, 24.76], [-5.23, -12.16, 24.65], [-3.14, -13.72, 24.45], [-5.72, -1.57, 24.03], [-1.7, -4.04, 23.38], [-6.09, -14.23, 23.0], [-2.77, -0.92, 22.82], [-1.38, -14.39, 22.58], [-4.16, -3.21, 22.66], [-6.5, -4.35, 22.55], [-0.48, -2.11, 22.27], [-4.05, -13.16, 21.96], [-5.59, -1.44, 21.3], [-1.77, -12.54, 20.79], [-2.56, -2.85, 20.8], [-0.97, -0.3, 20.42], [-5.04, -3.81, 20.48], [-6.74, -13.61, 20.57], [-3.51, -0.38, 20.44], [-7.41, -2.99, 19.79], [-3.9, -13.21, 19.34], [-2.86, -11.32, 31.32], [-7.51, -5.41, 31.03], [-5.36, -11.29, 31.13], [-1.48, -7.61, 31.23], [-3.75, -8.91, 30.83], [-5.18, -6.57, 30.83], [-0.91, -10.05, 30.31], [-2.93, -5.88, 29.84], [-5.96, -9.46, 29.43], [-7.29, -7.19, 29.14], [-5.6, -4.62, 29.07], [-2.25, -8.3, 29.01], [-3.6, -10.63, 28.85], [-0.94, -4.76, 28.69], [-4.7, -7.53, 28.32], [-8.06, -9.98, 27.66], [-3.85, -5.29, 27.24], [-1.78, -6.81, 27.0], [-6.46, -5.4, 26.9], [-3.08, -9.09, 26.88], [-5.46, -10.25, 26.81], [-6.84, -8.02, 26.55], [-2.45, -11.62, 26.16], [-4.55, -7.38, 25.51], [-7.52, -10.97, 25.12], [-1.54, -8.75, 24.86], [-7.29, -6.15, 24.76], [-3.91, -9.88, 24.76], [-4.61, -4.73, 24.67], [-2.52, -6.28, 24.44], [-6.32, -9.02, 24.02], [-2.29, -11.49, 23.37], [-5.49, -6.8, 22.98], [-3.38, -8.37, 22.77], [-0.77, -6.93, 22.54], [-4.74, -10.65, 22.61], [-7.06, -11.81, 22.5], [-1.06, -9.52, 22.32], [-3.47, -5.69, 21.97], [-6.16, -8.91, 21.26], [-1.22, -5.1, 20.72], [-3.07, -10.24, 20.76], [-1.58, -7.75, 20.37], [-5.47, -11.37, 20.37], [-6.15, -6.14, 20.57], [-4.1, -7.73, 20.33], [-7.94, -10.41, 19.93], [-3.54, -5.37, 19.36]], "relaxed_positions_A": [[-7.39, -12.77, 7.08], [-7.39, -11.35, 7.08], [-7.37, -12.76, 10.58], [-6.15, -12.06, 10.58], [-7.36, -12.78, 13.95], [-7.36, -11.37, 13.91], [-7.33, -12.79, 17.43], [-6.13, -12.09, 17.13], [-4.93, -12.77, 7.08], [-4.93, -11.35, 7.08], [-4.92, -12.76, 10.58], [-3.69, -12.06, 10.58], [-4.9, -12.78, 13.93], [-4.9, -11.36, 13.89], [-4.9, -12.8, 17.11], [-3.66, -12.09, 17.13], [-6.16, -10.64, 7.08], [-6.16, -9.22, 7.08], [-6.15, -10.64, 10.58], [-4.92, -9.93, 10.58], [-6.13, -10.66, 13.88], [-6.13, -9.24, 13.87], [-6.12, -10.68, 17.12], [-4.89, -9.98, 17.04], [-7.39, -8.51, 7.08], [-7.39, -7.09, 7.08], [-7.37, -8.51, 10.58], [-6.15, -7.8, 10.58], [-7.35, -8.53, 13.89], [-7.36, -7.11, 13.91], [-7.33, -8.55, 17.23], [-6.11, -7.85, 17.15], [-2.48, -12.77, 7.08], [-2.48, -11.35, 7.08], [-2.46, -12.76, 10.58], [-1.23, -12.06, 10.58], [-2.45, -12.78, 13.94], [-2.44, -11.36, 13.91], [-2.44, -12.79, 17.38], [-1.19, -12.08, 17.44], [-3.7, -10.64, 7.08], [-3.7, -9.22, 7.08], [-3.69, -10.64, 10.58], [-2.46, -9.93, 10.58], [-3.67, -10.65, 13.88], [-3.68, -9.24, 13.86], [-3.66, -10.66, 17.07], [-2.44, -9.96, 17.16], [-4.93, -8.51, 7.08], [-4.93, -7.09, 7.08], [-4.92, -8.51, 10.58], [-3.69, -7.8, 10.58], [-4.9, -8.53, 13.86], [-4.9, -7.11, 13.89], [-4.88, -8.57, 17.05], [-3.66, -7.87, 17.02], [-6.16, -6.39, 7.08], [-6.16, -4.97, 7.08], [-6.15, -6.38, 10.58], [-4.92, -5.67, 10.58], [-6.13, -6.4, 13.92], [-6.13, -4.98, 13.96], [-6.12, -6.45, 17.26], [-4.88, -5.73, 17.23], [-7.39, -4.26, 7.08], [-7.39, -2.84, 7.08], [-7.37, -4.26, 10.58], [-6.15, -3.55, 10.58], [-7.36, -4.28, 13.98], [-7.36, -2.86, 14.01], [-7.32, -4.31, 17.46], [-6.1, -3.59, 17.49], [-1.25, -10.64, 7.08], [-1.25, -9.22, 7.08], [-1.23, -10.64, 10.58], [-7.37, -9.93, 10.58], [-1.22, -10.65, 13.9], [-1.22, -9.24, 13.88], [-1.21, -10.67, 17.32], [-7.33, -9.97, 17.28], [-2.48, -8.51, 7.08], [-2.48, -7.09, 7.08], [-2.46, -8.51, 10.58], [-1.23, -7.8, 10.58], [-2.45, -8.53, 13.87], [-2.45, -7.11, 13.89], [-2.44, -8.56, 17.09], [-1.19, -7.85, 17.21], [-3.7, -6.39, 7.08], [-3.7, -4.97, 7.08], [-3.69, -6.38, 10.58], [-2.46, -5.67, 10.58], [-3.67, -6.4, 13.9], [-3.68, -4.98, 13.94], [-3.65, -6.44, 17.08], [-2.41, -5.72, 17.16], [-4.93, -4.26, 7.08], [-4.93, -2.84, 7.08], [-4.92, -4.26, 10.58], [-3.69, -3.55, 10.58], [-4.9, -4.27, 13.97], [-4.9, -2.85, 14.0], [-4.86, -4.31, 17.35], [-3.64, -3.59, 17.35], [-6.16, -2.13, 7.08], [-6.16, -0.71, 7.08], [-6.15, -2.13, 10.58], [-4.92, -1.42, 10.58], [-6.13, -2.15, 14.02], [-6.13, -0.73, 14.02], [-6.1, -2.16, 17.58], [-4.87, -1.45, 17.46], [-1.25, -6.39, 7.08], [-1.25, -4.97, 7.08], [-1.23, -6.38, 10.58], [-7.37, -5.67, 10.58], [-1.22, -6.4, 13.92], [-1.22, -4.99, 13.96], [-1.18, -6.45, 17.24], [-7.33, -5.74, 17.34], [-2.48, -4.26, 7.08], [-2.48, -2.84, 7.08], [-2.46, -4.26, 10.58], [-1.23, -3.55, 10.58], [-2.45, -4.28, 13.97], [-2.44, -2.86, 14.0], [-2.41, -4.31, 17.32], [-1.18, -3.59, 17.44], [-3.7, -2.13, 7.08], [-3.7, -0.71, 7.08], [-3.69, -2.13, 10.58], [-2.46, -1.42, 10.58], [-3.67, -2.14, 14.0], [-3.67, -0.73, 14.0], [-3.66, -2.16, 17.37], [-2.43, -1.46, 17.34], [-4.93, -0.0, 7.08], [-6.16, -13.48, 7.08], [-4.92, -0.0, 10.58], [-4.92, -14.18, 10.58], [-4.9, -0.02, 14.0], [-6.13, -13.49, 13.96], [-4.9, -0.04, 17.44], [-4.89, -14.23, 17.26], [-1.25, -2.13, 7.08], [-1.25, -0.71, 7.08], [-1.23, -2.13, 10.58], [-7.37, -1.42, 10.58], [-1.22, -2.15, 14.01], [-1.22, -0.73, 14.01], [-1.21, -2.17, 17.49], [-7.35, -1.46, 17.69], [-2.48, -0.0, 7.08], [-3.7, -13.48, 7.08], [-2.46, -0.0, 10.58], [-2.46, -14.18, 10.58], [-3.67, -14.91, 13.99], [-3.67, -13.49, 13.95], [-2.43, -0.05, 17.31], [-2.44, -14.21, 17.54], [-0.02, -0.0, 7.08], [-1.25, -13.48, 7.08], [-0.01, -0.0, 10.58], [-7.37, -14.18, 10.58], [0.01, -0.02, 14.01], [-1.22, -13.49, 13.97], [-7.36, -0.03, 17.82], [-7.32, -14.2, 17.66], [-2.26, -3.88, 31.12], [-8.14, -12.86, 30.83], [-4.76, -3.86, 30.93], [-0.89, -0.18, 31.03], [-3.16, -1.47, 30.63], [-5.82, -14.03, 30.63], [-0.32, -2.62, 30.11], [-3.57, -13.34, 29.64], [-5.36, -2.02, 29.23], [-7.92, -14.64, 28.94], [-6.23, -12.08, 28.87], [-1.65, -0.86, 28.81], [-3.01, -3.19, 28.65], [-1.57, -12.21, 28.49], [-4.11, -0.09, 28.12], [-7.47, -2.54, 27.46], [-4.48, -12.74, 27.04], [-2.41, -14.27, 26.8], [-7.1, -12.85, 26.7], [-2.49, -1.66, 26.68], [-4.87, -2.81, 26.61], [-6.25, -0.59, 26.35], [-1.86, -4.18, 25.96], [-5.18, -14.83, 25.31], [-6.93, -3.54, 24.92], [-0.94, -1.31, 24.66], [-7.93, -13.6, 24.56], [-3.32, -2.44, 24.56], [-5.23, -12.19, 24.45], [-3.13, -13.72, 24.25], [-5.74, -1.57, 23.84], [-1.7, -4.02, 23.15], [-6.17, -14.23, 22.79], [-2.83, -0.88, 22.65], [-1.39, -14.4, 22.34], [-4.17, -3.22, 22.46], [-6.53, -4.34, 22.35], [-0.5, -2.08, 22.02], [-4.11, -13.19, 21.81], [-5.57, -1.46, 21.12], [-1.83, -12.54, 20.62], [-2.6, -2.77, 20.59], [-0.9, -0.31, 20.12], [-5.04, -3.85, 20.31], [-6.83, -13.64, 20.27], [-3.51, -0.37, 20.26], [-7.33, -3.1, 19.51], [-3.92, -13.18, 19.15], [-2.88, -11.33, 31.12], [-7.53, -5.42, 30.83], [-5.38, -11.3, 30.93], [-1.5, -7.62, 31.03], [-3.77, -8.92, 30.63], [-5.21, -6.58, 30.63], [-0.94, -10.06, 30.11], [-2.95, -5.89, 29.64], [-5.98, -9.47, 29.23], [-7.31, -7.2, 28.94], [-5.62, -4.63, 28.87], [-2.27, -8.31, 28.81], [-3.62, -10.64, 28.65], [-0.96, -4.77, 28.49], [-4.72, -7.54, 28.12], [-8.08, -9.99, 27.46], [-3.87, -5.3, 27.04], [-1.8, -6.82, 26.8], [-6.49, -5.41, 26.7], [-3.11, -9.1, 26.68], [-5.48, -10.26, 26.61], [-6.86, -8.03, 26.35], [-2.47, -11.63, 25.96], [-4.57, -7.38, 25.31], [-7.55, -10.98, 24.92], [-1.56, -8.76, 24.66], [-7.31, -6.16, 24.56], [-3.93, -9.89, 24.56], [-4.62, -4.77, 24.45], [-2.51, -6.29, 24.23], [-6.34, -9.02, 23.82], [-2.29, -11.47, 23.14], [-5.56, -6.81, 22.76], [-3.42, -8.35, 22.57], [-0.8, -6.9, 22.32], [-4.76, -10.66, 22.41], [-7.12, -11.77, 22.33], [-1.1, -9.47, 22.06], [-3.52, -5.71, 21.8], [-6.2, -8.94, 21.03], [-1.29, -5.03, 20.54], [-3.15, -10.28, 20.51], [-1.62, -7.66, 20.14], [-5.55, -11.39, 20.18], [-6.25, -6.17, 20.33], [-4.14, -7.74, 20.14], [-8.02, -10.48, 19.74], [-3.55, -5.37, 19.11]], "largest_force_eV_per_A": 0.171}, "notes_on_the_results": {"warnings": ["C has few states at its Fermi level, which its faces, strain or doping can therefore move, and it's calculated without spin–orbit coupling. On this k-mesh its slab shows a gap of 0.32 eV, within which that level is unsure, and the standard errors allow half of it."]}, "run_times": ["structure search with the learned potential PET-MAD and D3 (264 atoms): 1,181 s on 16 vCPUs (Intel Xeon).", "r²SCAN+rVV10 relaxation of a slab in our DFT code, 8 runs (96 to 264 atoms): 72 to 2,052 s each on 16 vCPUs (AMD EPYC, Intel Xeon).", "r²SCAN+rVV10 single point of a slab in our DFT code, 6 runs (96 to 264 atoms): 78 to 760 s each on 60 vCPUs (AMD EPYC, Intel Xeon).", "r²SCAN+rVV10 single point of a slab in our DFT code (168 atoms): 269 s on 16 vCPUs (AMD EPYC)."]}